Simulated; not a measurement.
{"formula": "Ag3In", "space_group": "C2/m", "property": "optical response and colour of a metal", "method": {"name": "r²SCAN", "program": "dft", "known_error": "In our tests on 21 metals, its reflectance near 633 nm missed the measured one by 4 percentage points in the median, but by 19 to 28 in copper, TiN and AuAl₂, and in an earlier test by 38 in VN."}, "notes": ["The spectrum is that of independent particles, without local fields or spin–orbit coupling. The free electrons' damping isn't calculated, but taken as 0.1 eV. The transitions between bands are smeared by 0.1 eV, and their lifetimes, which would smooth peaks and dips, are left out.", "A reflectance is a flat surface's at normal incidence, and the colour is that of its mirror reflection in daylight. They and ε are means over polarisations. The film is free-standing and has that mean ε, and the sunlight is AM1.5G. The sphere is far smaller than the wavelength, and a value for a range is a mean over photon energy.", "r²SCAN puts the filled d bands of Ag too high, so any transitions from them begin too low, in a true metal by some tenths of an eV.", "The lowest plasmon is taken as the first energy at which ε₁ rises through zero with an ε₂ under 2, or under 5 if that zero is sharp. The strongest peak of energy loss can lie far higher. Over 8 eV ε₁ often grazes zero, so the plasmon can be many eV wide, and another zero could have counted. Its energy hasn't been tested against measurement."], "caution": "The crystal's structure or ground state is in some doubt; see the notes after the results.", "values": {"unscreened_plasma_energy_of_free_electrons_eV": 8.24, "least_unscreened_plasma_energy_over_polarisations_eV": 7.94, "polarisation_of_plasmon_and_onset": "none, as they are those of the mean ε", "lowest_plasmon_eV": 8.22, "interband_onset_eV": null, "reflectance_percent": {"450 nm": 73, "550 nm": 75, "633 nm": 76, "650 nm": 76}, "permittivity_at_633_nm": {"ε1": -18, "ε2": 14}, "interband_ε2": {"0.5 eV": 33, "0.75 eV": 26, "1 eV": 20, "1.25 eV": 17, "1.5 eV": 16, "2 eV": 13, "3 eV": 5.9, "5 eV": 3.1}, "plasmonic_quality_−ε1/ε2_at_633_nm": 1.2, "colour_CIELAB": {"L*": 90, "a*": 0, "b*": 2, "C*": 2}, "sunlight_absorbed_by_an_opaque_piece_percent": 19, "daylight_through_a_10_nm_film_percent": 27, "width_of_hyperbolic_range_eV": 0.0, "absorption_of_a_small_sphere_in_water_um2_per_um3": {"400 to 700 nm": 16, "700 to 1350 nm": 2.5}, "mean_interband_ε2_from_800_to_2500_nm": 22}, "structure": {"cell": {"a": 9.812, "b": 3.068, "c": 5.018, "beta": 102.37}, "sites": [["Ag", "2a", 0, 0, 0], ["Ag", "4i", 0.2512, 0, 0.7535], ["In", "2d", 0, 0.5, 0.5]], "relaxed_in": "r²SCAN", "starting_structure": "a calculated one from the Alexandria database"}, "ground_state": {"method": "r²SCAN", "program": "dft", "energy_above_hull_meV_per_atom": 25, "magnetic_order": "none"}, "notes_on_the_results": {"notes": ["The free electrons' plasma energy is 8.24 eV (8.5 along b, 8.3 at 40° from a and 7.9 at 27° from c). With the transitions between bands, the lowest plasmon lies at 8.22 eV, where the mean ε₁ rises through zero and ε₂, with the free electrons' part, is 1.9.", "The mean ε₂ of the transitions between bands is already over 1 at 0.3 eV, the lowest energy that is looked at, so no onset is given. A clear window, in which it stays under 1 just above the plasmon, is looked for only where the plasmon lies under 5 eV.", "At 633 nm, depending on the polarisation, the reflectance runs from 73 to 78%, a contrast of 6 points by the unrounded values.", "The absorption of a small sphere of it in water has no strong, clear peak between 0.5 and 5 eV, but rises to 124 μm² per μm³ by 5 eV. The sphere's plasmon needs ε₁ near −3.5 and a small ε₂.", "The remaining notes are on the crystal's structure and ground state.", "The crystal lies 25 meV per atom above another structure of this formula, one built by analogy with a form of Au₃In, in space group Pmmn.", "Another structure of this formula, a measured one (COD 1510013) in space group Pm-3m, lies 12 meV per atom below the crystal."]}, "run_times": {"this_property": ["r²SCAN single point with independent-particle optics (4 atoms, 972 k-points, 59 bands, k·p interpolation between the k-points): 1.9 min on 4 vCPUs (Intel Xeon)."]}}